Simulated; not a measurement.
{"formula": "Au9Ga2Bi", "space_group": "P6/mmm", "property": "relaxed structure and formation energy", "method": {"name": "r²SCAN", "program": "our DFT code", "known_error": "On alloys and other crystals with few anions or none in our tests, it missed measured formation enthalpies by 0.05 eV per atom and volumes by 1.5% on average. Its competing phases and elements may have used any of our builds. Put on one zero, their energies agreed within 0.13 meV per atom in nine of ten, but about one magnetic run in fifty ended in another state."}, "notes": ["A learned potential took the relaxation's first steps, and DFT finished it. No distortion of lower symmetry was looked for, except any that an order of spins or orbitals brings, so the crystal may be unstable against one.", "The values with spin–orbit coupling rest on a further run, with no atom moved. All the others leave it out. In our tests on six compounds, our DFT code and VASP differed by 0.01 eV per atom on average in the coupling's effect on the formation energy.", "The hull is built from a list of measured and predicted phases of these elements, in the same method. Most of those were relaxed by a learned potential and then loosely by DFT, which in a few left the potential's cell as it was.", "In our tests the cohesive energies of 22 transition metals missed by 0.4 eV per atom on average, and a compound carries its elements' errors in proportion.", "Without spin–orbit coupling, which lowers free atoms of Tl, Pb, Bi and Po, the cohesive energy is too high.", "The states at the Fermi level are averaged over about 0.1 eV.", "A label such as Au1 counts that element's sites, in the structure's order.", "The formation energy is relative to fcc Au, α-Ga and rhombohedral Bi.", "Our list of phases has no other structure of this formula, so none was compared."], "values": {"formation_energy_eV_per_atom": -0.015, "energy_above_hull_meV_per_atom": 65, "cohesive_energy_eV_per_atom": 3.25, "band_gap_eV": 0.0, "states_at_fermi_level_per_eV_per_atom": 0.25, "unenhanced_sommerfeld_coefficient_mJ_per_K2_per_mol_of_atoms": 0.6, "density_g_per_cm3": 15.85, "volume_Å3_per_atom": 18.52, "magnetic_order": "none", "formation_energy_with_spin_orbit_eV_per_atom": -0.004, "band_gap_with_spin_orbit_eV": 0.0, "states_at_fermi_level_with_spin_orbit_per_eV_per_atom": 0.27, "dimensions_of_bonding": 3, "is_polar": false, "nearest_neighbours_Å": {"Au–Ga": 2.56, "Bi–Bi": 3.25}, "neighbours": {"Au1": "2 Ga at 2.56 Å (180° apart) and 10 Au (8 at 2.93 and 2 at 3.25 Å) [cuboctahedron]", "Au2": "2 Ga at 2.81 Å, 8 Au (2 at 2.84, 4 at 2.93 and 2 at 3.25 Å) and 2 Bi at 3.27 Å [anticuboctahedron]", "Ga": "9 Au (3 at 2.56 and 6 at 2.81 Å) and 2 Ga at 3.25 Å", "Bi": "2 Bi at 3.25 Å and 12 Au at 3.27 Å"}, "lowest_mixture_of_other_formulas": [{"formula": "Au3Ga2", "space_group": "Pnma", "share_of_atoms": 0.417, "formation_energy_eV_per_atom": -0.187, "structure_is_from": "Alexandria"}, {"formula": "Au", "share_of_atoms": 0.417}, {"formula": "AuBi", "space_group": "P6_3/mmc", "share_of_atoms": 0.167, "formation_energy_eV_per_atom": -0.012, "structure_is_from": "Alexandria"}], "energy_above_that_mixture_meV_per_atom": 65}, "structure": {"cell": {"a": 8.885, "c": 3.251}, "sites": [["Au", "3f", 0.5, 0, 0], ["Au", "6m", 0.1847, 0.3694, 0.5], ["Ga", "2c", "1/3", "2/3", 0], ["Bi", "1a", 0, 0, 0]], "relaxed_in": "r²SCAN", "before_relaxation": {"source": "a calculated one from the Alexandria database", "space_group": "P6/mmm", "cell": {"a": 9.029, "c": 3.24}, "sites": [["Au", "3f", 0.5, 0, 0], ["Au", "6m", 0.1835, 0.367, 0.5], ["Ga", "2c", "1/3", "2/3", 0], ["Bi", "1a", 0, 0, 0]]}}, "notes_on_the_results": {"notes": ["No lower state came from starting with parallel spins."]}, "run_times": {"relaxation_and_ground_state": ["The learned potential PET-MAD, first guess at the structure, which DFT may not use (12 atoms): 14 s on 4 vCPUs (Intel Xeon).", "Our DFT code, r²SCAN single point, 5 runs (12 atoms): from 16 s (176 k-points, light settings) to 39 s (540 k-points) on 4 vCPUs (Intel Xeon), summing to 2.2 min.", "Our DFT code, r²SCAN relaxation (12 atoms, 300 k-points, 5 steps): 17 s on 16 vCPUs (Intel Xeon).", "Our DFT code, r²SCAN single point with band energies (12 atoms, 300 k-points, bands at 118 k-points): 15 s on 16 vCPUs (Intel Xeon).", "Our DFT code, r²SCAN single point with density of states (12 atoms, 144 k-points, 1,152-point k-mesh for the density of states): 8 s on 16 vCPUs (AMD EPYC).", "Our DFT code, r²SCAN+SOC single point with density of states (12 atoms, 144 k-points, 1,152-point k-mesh for the density of states): 80 s on 16 vCPUs (Intel Xeon).", "Together these used 42 vCPU-minutes."]}}